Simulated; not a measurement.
{"formula": "KBr", "space_group": "Fm-3m", "property": "a first look at the mean thermal expansion and, from orthorhombic up, each axis's", "method": {"name": "quasi-harmonic phonons in a learned potential, starting from the crystal as relaxed in r²SCAN+rVV10", "program": "the learned potential PET-OMAD", "settings": {"potential": "PET-OMAD"}, "run_in": "PET-OMAD", "by_quantity": ["bulk modulus: PET-OMAD, Reuss's bound at 300 K, on a structure that the potential relaxed and DFT didn't", "Grüneisen parameter, linear thermal expansion: PET-OMAD, quasi-harmonic to first order, on a structure that the potential relaxed and DFT didn't, at 300 K", "heat capacity: PET-OMAD, quasi-harmonic to first order, at constant pressure, on a structure that the potential relaxed and DFT didn't, at 300 K"], "in_general": "The potential, not DFT, relaxes the crystal, whose phonons are calculated with it pulled and pushed. Grüneisen's relation gives the expansion, at the volume of 0 K. A potential's phonons can change erratically with strain. Which axis expands most is often wrong. The potential gives the forces and stresses. Our own scripts relax the crystal and take its compliance and force constants by finite differences, phonopy interpolates those, and the scripts sum over the modes.", "caveats": ["This first-order formula was chosen here over the full quasi-harmonic one because it matched measured expansions better, and this crystal may have been among those compared."]}, "values": {"mean_linear_thermal_expansion_at_300_K_by_a_learned_potential_in_10⁻⁶/K": 42.8, "mean_linear_thermal_expansion_from_300_to_1000_K_by_a_learned_potential_in_10⁻⁶/K": null, "mean_Grüneisen_parameter_at_300_K_by_a_learned_potential": 1.61, "thermal_pressure_coefficient_at_300_K_by_a_learned_potential_in_MPa/K": 1.86, "Reuss_bulk_modulus_at_300_K_by_a_learned_potential_in_GPa": "12.3 (and 15.1 at 0 K without vibrations)", "heat_capacity_at_constant_pressure_at_300_K_by_a_learned_potential_in_J/(K·mol_of_atoms)": 26.1, "thermal_expansion_along_a_at_300_K_by_a_learned_potential_in_10⁻⁶/K": 42.8, "thermal_expansion_along_b_at_300_K_by_a_learned_potential_in_10⁻⁶/K": 42.8, "thermal_expansion_along_c_at_300_K_by_a_learned_potential_in_10⁻⁶/K": 42.8}, "structure": {"cell": {"a": 6.54}, "sites": [["K", "4a", 0, 0, 0], ["Br", "4b", 0.5, 0.5, 0.5]], "relaxed_in": "r²SCAN+rVV10", "starting_structure": "a measured one from the Crystallography Open Database"}, "notes_on_the_results": {"notes": ["Thermal expansion, quasi-harmonic to first order, in the learned potential PET-OMAD, which learned PBEsol. The potential itself relaxed the crystal, to 34.97 Å³ per atom, and every value here is for that structure, which DFT didn't relax. The phonons are on a dense mesh, with the crystal pulled and pushed a little. It leaves out electrons, spins, defects, melting and other changes of phase, and any anharmonicity beyond the modes' shift with strain.", "At 300 K the mean linear coefficient is 42.8 × 10⁻⁶/K. The mean coefficient is 37.1 at 100 K, 41.9 at 200 K and 43.2 at 400 K. By 500 K its mean length has changed by over 1.7%, beyond which this first-order theory isn't trusted. At face value, and if the crystal stays solid, it gives an average of 43.4 from 300 to 1000 K, which isn't counted as a result. The modes and the stiffness are kept as at 0 K, so a real crystal's coefficient usually rises further when hot.", "At 300 K the coefficient is the mean Grüneisen parameter, 1.61, times the heat capacity, 1.15 J/(K cm³), over three times the bulk modulus, 14.5 GPa by Reuss's bound, all at the volume that zero-point motion gives at 0 K. The first two multiply to the thermal pressure coefficient, by which the pressure rises at fixed volume: 1.86 MPa/K.", "The lowest third of the modes, at 50 cm⁻¹ on average and with 79% of their kinetic energy on Br, have a Grüneisen parameter of 0.80, and add 7.2 × 10⁻⁶/K to the mean coefficient. For the middle third (87 cm⁻¹, 53% on Br) those are 1.95 and 17.3, and for the highest (120 cm⁻¹, 83% on K) 2.10 and 18.4.", "Zero-point motion changes the static crystal's volume by +0.89%, and warming to 300 K by a further +3.15%. That takes the bulk modulus from the static crystal's 15.1 GPa to 12.3. The heat capacity at 300 K is 24.6 J/(K·mol of atoms) at constant volume, and 26.1 at constant pressure."]}, "run_times": {"this_calculation": ["The learned potential PET-OMAD, relaxation (2 atoms): 8 s on 4 vCPUs (AMD EPYC).", "The learned potential PET-OMAD, relaxation, and quasi-harmonic phonons in supercells (2-atom unit cell): 24 s on 4 vCPUs (AMD EPYC).", "Together these used 2.1 vCPU-minutes."]}}